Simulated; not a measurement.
{"formula": "Sr(BF4)2", "space_group": "C2/m", "property": "spin–orbit splittings at the band edges", "method": {"name": "r²SCAN with spin–orbit coupling", "program": "dft", "known_error": "In our tests on 11 semiconductors with no atom heavier than tellurium, r²SCAN's split-off energies were typically 5% under the measured ones (in Carrier and Wei, arXiv:cond-mat/0403409), while its gaps are usually too narrow, and its spin splittings have had only one test against measurement (Sakano et al., arXiv:1205.3005)."}, "notes": ["The bands, and so the gap, were made self-consistent with spin–orbit coupling, with no atom moved.", "The crystal has an inversion, which with time reversal keeps every level twofold, so no band's spins are split.", "Coordinates of k are in the reciprocal axes of the conventional cell.", "The remaining notes are on the crystal's structure and ground state.", "The gap of a halide in r²SCAN is typically 25 to 35% too narrow, by our tests."], "structure": {"cell": {"a": 9.487, "b": 4.939, "c": 6.065, "beta": 113.68}, "sites": [["Sr", "2a", 0, 0, 0], ["B", "4i", 0.2058, 0, 0.6929], ["F", "4i", 0.1613, 0, 0.4442], ["F", "4i", 0.3679, 0, 0.8102], ["F", "8j", 0.148, 0.2278, 0.7658]], "relaxed_in": "r²SCAN", "starting_structure": "a calculated one from the Alexandria database"}, "values": {"r²SCAN_gap_without_the_coupling_eV": 9.39, "r²SCAN_gap_with_the_coupling_eV": 9.39, "valence_top_at": "near k = (0.19, 0, −0.36)", "conduction_bottom_at": "Γ", "valence_spin_splitting_meV": 0, "valence_spin_splitting_coefficient_α_eV_Å": 0, "conduction_spin_splitting_meV": 0, "conduction_spin_splitting_coefficient_α_eV_Å": 0}, "ground_state": {"method": "r²SCAN", "program": "dft", "energy_above_hull_meV_per_atom": 28, "magnetic_order": "none"}, "notes_on_the_results": {"notes": ["Without the coupling, neither edge is a threefold level that lies clear of the other bands, so no split-off energy is given.", "The remaining notes are on the crystal's structure and ground state.", "The crystal lies 28 meV per atom above another structure of this formula, in space group Pbca."]}, "run_times": {"this_property": ["r²SCAN+SOC single point with band energies (11 atoms, 72 k-points, with a search for the band edges over many further k-points): 6 s on 16 vCPUs (AMD EPYC)."]}}